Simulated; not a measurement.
{"formula": "Sc6Pt2C", "space_group": "P2_1/c", "property": "relaxed structure and formation energy", "method": {"name": "r²SCAN", "program": "dft", "known_error": "On alloys and other crystals with few anions or none in our tests, it missed measured formation enthalpies by 0.05 eV per atom and volumes by 1.5% on average. Its competing phases and elements may have used any of our builds. Put on one zero, their energies agreed within 0.13 meV per atom in nine of ten, but about one magnetic run in fifty ended in another state."}, "notes": ["A learned potential took the relaxation's first steps, and DFT finished it. No distortion of lower symmetry was looked for, except any that an order of spins or orbitals brings, so the crystal may be unstable against one.", "The values with spin–orbit coupling rest on a further run, with no atom moved. All the others leave it out.", "The hull is built from a list of measured and predicted phases of these elements, in the same method. Most of those were relaxed by a learned potential and then loosely by DFT, which in a few left the potential's cell as it was.", "In our tests the cohesive energies of 22 transition metals missed by 0.4 eV per atom on average, and a compound carries its elements' errors in proportion.", "The states at the Fermi level are averaged over about 0.1 eV.", "A label such as Sc1 counts that element's sites, in the structure's order.", "The formation energy is relative to hcp Sc (ferromagnetic in r²SCAN, unlike the real metal; the moments lower that metal by about 40 meV per Sc atom), fcc Pt and graphite.", "Our list of phases has no other structure of this formula, so none was compared."], "structure": {"cell": {"a": 6.2, "b": 6.451, "c": 10.672, "beta": 125.07}, "sites": [["Sc", "4e", 0.1579, 0.0255, 0.2462], ["Sc", "4e", 0.2378, 0.7068, 0.0483], ["Sc", "4e", 0.3425, 0.1888, 0.0459], ["Pt", "4e", 0.2691, 0.0642, 0.7521], ["C", "2a", 0, 0, 0]], "relaxed_in": "r²SCAN", "before_relaxation": {"source": "a calculated one from the Alexandria database", "space_group": "P2_1/c", "cell": {"a": 6.225, "b": 6.453, "c": 10.713, "beta": 125.04}, "sites": [["Sc", "4e", 0.1592, 0.0233, 0.2461], ["Sc", "4e", 0.2381, 0.7073, 0.0473], ["Sc", "4e", 0.341, 0.1903, 0.0448], ["Pt", "4e", 0.2692, 0.0633, 0.7524], ["C", "2a", 0, 0, 0]]}}, "values": {"formation_energy_eV_per_atom": -0.868, "energy_above_hull_meV_per_atom": 23, "cohesive_energy_eV_per_atom": 5.66, "band_gap_eV": 0.0, "states_at_fermi_level_per_eV_per_atom": 0.88, "unenhanced_sommerfeld_coefficient_mJ_per_K2_per_mol_of_atoms": 2.06, "density_g_per_cm3": 6.39, "volume_Å3_per_atom": 19.41, "magnetic_order": "none", "formation_energy_with_spin_orbit_eV_per_atom": -0.869, "band_gap_with_spin_orbit_eV": 0.0, "states_at_fermi_level_with_spin_orbit_per_eV_per_atom": 0.81, "dimensions_of_bonding": 3, "is_polar": false, "nearest_neighbours_Å": {"Sc–C": 2.22, "Sc–Pt": 2.67}, "neighbours": {"Sc1": "1 C at 2.22 Å, 2 Pt at 2.72 and 2.73 Å and 8 Sc at 3.13 to 3.37 Å", "Sc2": "1 C at 2.27 Å, 3 Pt (1 at 2.71, 1 at 2.93 and 1 at 3.07 Å) and 10 Sc at 3.17 to 3.66 Å", "Sc3": "1 C at 2.24 Å, 3 Pt (1 at 2.67, 1 at 2.96 and 1 at 3.01 Å) and 10 Sc at 3.13 to 3.59 Å", "Pt": "8 Sc at 2.67 to 3.07 Å", "C": "6 Sc (2 at 2.22, 2 at 2.24 and 2 at 2.27 Å) [CSc₆ octahedron]"}, "lowest_mixture_of_other_formulas": [{"formula": "Sc2Pt", "space_group": "Pnma", "share_of_atoms": 0.667, "formation_energy_eV_per_atom": -1.047, "structure_is_from": "the Materials Project"}, {"formula": "Sc2C", "space_group": "R-3m", "share_of_atoms": 0.333, "formation_energy_eV_per_atom": -0.579, "structure_is_by_analogy": true}], "energy_above_that_mixture_meV_per_atom": 23}, "notes_on_the_results": {"notes": ["No lower state came from starting with parallel or opposed spins."]}, "run_times": {"relaxation_and_ground_state": ["The learned potential PET-MAD, first guess at the structure, which DFT may not use (18 atoms): 12 s on 4 vCPUs (AMD EPYC).", "r²SCAN single point (18 atoms, 36 k-points, spin-polarised): 70 s on 4 vCPUs (Intel Xeon).", "r²SCAN single point, 22 runs (18 atoms): from 13 s (96 k-points, light settings) to 55 s (96 k-points, spin-polarised, light settings) on 16 vCPUs (Intel Xeon), summing to 12 min.", "r²SCAN relaxation (18 atoms, 120 k-points, 6 steps): 39 s on 16 vCPUs (Intel Xeon).", "r²SCAN single point with band energies (18 atoms, 140 k-points, bands at 192 k-points): 47 s on 16 vCPUs (Intel Xeon).", "r²SCAN single point with density of states (18 atoms, 60 k-points, 480-point k-mesh for the density of states): 22 s on 16 vCPUs (Intel Xeon).", "r²SCAN+SOC single point with density of states (18 atoms, 60 k-points, 480-point k-mesh for the density of states): 2.0 min on 16 vCPUs (Intel Xeon).", "Together these used 4.4 vCPU-hours."]}}